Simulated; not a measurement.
{"series": "Fluorite oxides with 1 Ba on cation sites and 1 anion vacancy, in a cell of 32 formula units, as a (001) film at +3% strain", "what_changes": "the host", "about": "These values are gathered from the members' own records, and the series may have further members that aren't given here. A pair of members is compared in the methods that have both. The methods disagree on it if two put it in opposite orders, each by more than any stated margin, and it's otherwise too close to tell if one is within that margin. Signs are counted likewise. A percentage is null where the mean size is within the margin. Agreement between methods doesn't show that they're right.", "quantities": [{"quantity": "the monoclinic (P2₁/c) phase's energy over that of the polar phase in the film's named orientation, in meV per formula unit"}, {"quantity": "the best-oriented polar phase's energy over that of the polar phase in the film's named orientation, in meV per formula unit"}, {"quantity": "the polar phase's gap, in eV", "methods_and_checks": ["DFT, from structures that the learned potential PET-MAD proposed. Each semilocal functional has its own relaxations, and any other method is a single point on those of r²SCAN+rVV10. A film is a bulk cell, strained from its own composition's stress-free polar phase. The gap counts a defect's level. The nearest checks against measurements follow. The HSE06 gap, against a film of Hf0.5Zr0.5O2: 6% too high on 1 value (mark 10%). This met our marks."], "members": [{"member": "Hf0.5Zr0.5O2", "note": "The polar phase isn't kept in r²SCAN."}, {"member": "HfO2", "note": "The polar phase isn't kept in r²SCAN."}, {"member": "ZrO2", "note": "The polar phase isn't kept in r²SCAN."}], "agreement": {"margin": 0.03, "all methods": {"on_each_member's_sign": {"agree": 3, "disagree": 0}, "on_each_pair's_order": {"agree": 2, "disagree": 0, "too_close_to_tell": 1}}}}, {"quantity": "the barrier to uniform reversal across the cation planes, in meV per formula unit"}, {"quantity": "the barrier on the lowest free path found, in meV per formula unit"}, {"quantity": "the polarisation that reverses across the cation planes, in μC/cm²", "methods_and_checks": ["DFT, from structures that the learned potential PET-MAD proposed. Each semilocal functional has its own relaxations, and any other method is a single point on those of r²SCAN+rVV10. A film is a bulk cell, strained from its own composition's stress-free polar phase. The nearest checks against measurements follow, for r²SCAN+rVV10. The polarisation by the tetragonal route, against spontaneous ones inferred from Y-doped HfO2 films: 12% off on 3 values (mark 20%). This met our marks. That polarisation, against √3 times the remanent one of (111) HfO2 films with Ce, Y or Zr: 2.1 times as large on 5 values (mark 20%); the changes are 46% off; 2 of 2 go the right way. This missed our marks. A remanent value counts only the part of a film that is polar and switches."], "members": [{"member": "Hf0.5Zr0.5O2", "note": "The polar phase isn't kept in r²SCAN."}, {"member": "HfO2", "note": "The polar phase isn't kept in r²SCAN."}, {"member": "ZrO2", "note": "The polar phase isn't kept in r²SCAN."}], "agreement": {"margin": 0.3, "all methods": {"on_each_member's_sign": {"agree": 3, "disagree": 0}, "on_each_pair's_order": {"agree": 3, "disagree": 0}}}}]}